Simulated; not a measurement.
{"formula": "ZnS", "space_group": "P6_3mc", "property": "lattice thermal conductivity", "of": {"temperature_K": 600}, "method": {"name": "the phonons' Boltzmann equation with three-phonon, four-phonon and isotope scattering, and wave-like tunnelling between branches, on forces from r²SCAN", "program": "The DFT code, phono3py 4.13 and FourPhonon 1.3, with our own scripts for the force constants", "known_error": "In our test of r²SCAN near 300 K on 7 crystals with such strongly damped phonons, it was typically a factor of 1.4 from the measured value, and mostly too low."}, "notes": ["The conductivity is a mean over directions, for the perfect lattice as it is at 0 K, whether or not that survives to this temperature.", "The force constants were fitted to the forces in 108 randomly displaced supercells, with Born charges found by perturbation theory with r²SCAN.", "The strongest bonds set the cubic forces' share, which says little of a loosely held atom.", "The carriers' medians are weighted by the heat that each mode carries, and that of the free path needn't be the product of the other two. These medians follow whichever modes still carry the heat, so more scattering can raise them.", "Branches are counted from the lowest at each wavevector.", "The phonons' mesh has 1,445 wavevectors, and a listed mode's share of the heat is that of all its equivalent wavevectors together. The modes nearest Γ also stand for the longer waves that the mesh misses, so their shares, and those of the lowest frequencies, depend on the mesh. The four-phonon rates are sampled at random, so the lifetime and share of a mode that is scattered mostly that way can be far off.", "Tunnelling between branches is in the conductivity, and is left out of the shares of the heat and of the medians. Tunnelling isn't calculated again for any figure in grains, with one isotope or without four-phonon scattering.", "The grains' walls are taken to scatter every phonon.", "Wavevectors q are in the reciprocal axes of the conventional cell.", "The remaining notes are on the crystal's structure and ground state.", "The gap in r²SCAN is typically 20 to 30% too narrow, by our tests."], "caution": "Some of these results are doubtful; see the notes after them.", "structure": {"cell": {"a": 3.809, "c": 12.466}, "sites": [["Zn", "2a", 0, 0, 0], ["Zn", "2b", "1/3", "2/3", 0.2499], ["S", "2a", 0, 0, 0.1871], ["S", "2b", "1/3", "2/3", 0.4375]], "relaxed_in": "r²SCAN", "starting_structure": "a measured one from the Crystallography Open Database"}, "values": {"conductivity_W_per_m_K": 13, "conductivity_by_axis_W_per_m_K": {"a": 13, "b": 13, "c": 13}, "isotopically_pure_conductivity_W_per_m_K": 13, "conductivity_in_100_nm_grains_W_per_m_K": 5.8, "lattice_thermal_diffusivity_mm2_per_s": 6.2, "isochoric_heat_capacity_MJ_per_m3_K": 2.06, "heat_carriers": {"median_free_path_nm": 130, "median_speed_km_per_s": 2.7, "median_lifetime_ps": 44, "percent_of_heat_capacity_that_carries_half_the_heat": 0.81}, "frequency_below_which_heat_is_carried_cm-1": {"50%": 51, "90%": 108}, "percent_of_heat_by_frequency_cm-1": {"0 to 20": 8, "20 to 40": 25, "40 to 60": 28, "60 to 80": 21, "80 to 100": 7, "100 to 120": 3, "120 to 140": 4, "over 140": 4}, "percent_of_heat_by_branch": {"1": 23, "2": 24, "3": 23, "4": 8, "5": 5, "6": 1, "7 to 24": 16}, "modes_that_carry_the_most_heat": [{"branch": 3, "at": "q = (1/17, 0, 1/5)", "equivalent_wavevectors": 12, "frequency_cm-1": 42, "speed_km_per_s": 5.2, "lifetime_ps": 87, "percent_of_heat": 6.5}, {"branch": 3, "at": "q = (1/17, 0, 0)", "equivalent_wavevectors": 6, "frequency_cm-1": 33, "speed_km_per_s": 5.5, "lifetime_ps": 130, "percent_of_heat": 6.3}, {"branch": 1, "at": "q = (1/17, 0, 1/5)", "equivalent_wavevectors": 12, "frequency_cm-1": 22, "speed_km_per_s": 2.7, "lifetime_ps": 160, "percent_of_heat": 3.2}, {"branch": 2, "at": "q = (1/17, 0, 0)", "equivalent_wavevectors": 6, "frequency_cm-1": 17, "speed_km_per_s": 2.8, "lifetime_ps": 250, "percent_of_heat": 3.1}, {"branch": 2, "at": "q = (1/17, 0, 1/5)", "equivalent_wavevectors": 12, "frequency_cm-1": 26, "speed_km_per_s": 3.4, "lifetime_ps": 98, "percent_of_heat": 3.1}, {"branch": 1, "at": "q = (1/17, 0, 0)", "equivalent_wavevectors": 6, "frequency_cm-1": 16, "speed_km_per_s": 2.7, "lifetime_ps": 230, "percent_of_heat": 2.6}, {"branch": 5, "at": "q = (1/17, 0, 2/5)", "equivalent_wavevectors": 12, "frequency_cm-1": 66, "speed_km_per_s": 5.3, "lifetime_ps": 32, "percent_of_heat": 1.9}, {"branch": 1, "at": "q = (1/17, 1/17, 1/5)", "equivalent_wavevectors": 12, "frequency_cm-1": 33, "speed_km_per_s": 2.9, "lifetime_ps": 100, "percent_of_heat": 1.9}], "heat_capacity_weighted_anharmonic_linewidth_percent_of_frequency": 4.1, "cubic_forces_at_classical_thermal_displacements_percent_of_harmonic": 29, "four_phonon_percent_of_heat_carrying_phonons_scattering": 30, "tunnelling_percent_of_conductivity": 2}, "ground_state": {"method": "r²SCAN", "program": "dft", "energy_above_hull_meV_per_atom": 0, "magnetic_order": "none"}, "notes_on_the_results": {"notes": ["The conductivity would be 50% higher without four-phonon scattering, and 1% lower in the relaxation-time approximation.", "Our own correction for the longest sound waves, which phono3py's mesh samples poorly, gives 12% of the conductivity.", "At 600 K its phonons are strongly damped. Heat then also shifts their frequencies, which is left out, and can change the value by a third or more.", "A separate calculation of its harmonic spectrum, by frozen waves, found no imaginary mode at its own wavevectors."]}, "run_times": {"this_property": ["Drawing of randomly displaced supercells: 1 s on 4 vCPUs (Intel Xeon).", "r²SCAN single point, 88 runs: from 6 s (32 atoms, 18 k-points) to 17 s (32 atoms, 20 k-points) on 16 vCPUs, summing to 13 min.", "r²SCAN single point, 24 runs (24 atoms): from 11 s (18 k-points) to 17 s (20 k-points) on 4 vCPUs (AMD EPYC), summing to 5.7 min.", "r²SCAN DFPT permittivity and Born charges with their ground state (8 atoms, 147 k-points, 147-point k-mesh for the density and further k-points of its own for the field's response): 12 s on 16 vCPUs (AMD EPYC).", "phono3py and FourPhonon, phonon Boltzmann transport with three-phonon scattering and randomly sampled four-phonon processes, after a fit of force constants to given forces (8 atoms, 1,445 three-phonon q-points): 3.1 min on 16 vCPUs (Intel Xeon).", "Together these used 4.8 vCPU-hours."]}}